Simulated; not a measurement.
{"formula": "Co4Ni3", "space_group": "P6_3/m", "property": "magnetic moments under pressure", "method": {"name": "r²SCAN, from cells of slightly less and more volume with the shape and atoms relaxed, at 0 K", "program": "dft", "known_error": "In our tests of r²SCAN on three strongly magnetic metals, the net moment's fall with pressure was within 12% of the measured one in two of them, but three times too small in YFe₂, and in 29 crystals whose d ln m/d ln V was 1 or more, another meta-GGA found no magnetic order in half, and typically differed by a factor of two in the rest."}, "notes": ["The remaining notes are on the crystal's structure and ground state.", "r²SCAN puts the magnetic metals Cr, Fe and Co too low in energy beside many of their compounds, so one that has been made can seem unstable, most of all where that element is among its competing phases.", "r²SCAN can give a metal moments that are too large, or that the real one lacks, and can choose the wrong order."], "structure": {"cell": {"a": 6.553, "c": 3.988}, "sites": [["Co", "2c", "1/3", "2/3", 0.25], ["Co", "6h", 0.4772, 0.0951, 0.25], ["Ni", "6h", 0.0484, 0.8116, 0.25]], "relaxed_in": "r²SCAN", "starting_structure": "a calculated one from the Alexandria database"}, "values": {"log_moment_slope_with_log_volume": 0.46, "hydrostatic_bulk_modulus_GPa": 225}, "ground_state": {"method": "r²SCAN", "program": "dft", "energy_above_hull_meV_per_atom": 30, "magnetic_order": "ferromagnetic"}, "notes_on_the_results": {"notes": ["With 2% less and more volume (steps of 0.02 in ln V), and the shape and atoms relaxed, in the same magnetic order, the pressure changes by +4.73 and −4.28 GPa, which is a bulk modulus of 225 GPa. Each 1% of volume changes a by 0.35% and c by 0.30%.", "The integral of the spin density's size, which is 1.60 μB per atom, changes by −0.91% when squeezed and by +0.91% when stretched, so d ln m/d ln V is 0.46. The net moment changes by −0.061 and +0.060 μB per formula unit."]}, "run_times": {"this_property": ["r²SCAN relaxation in a fixed cell, 5 runs (14 atoms, 832 k-points, spin-polarised): from 31 s (1 step) to 40 s (3 steps) on 16 vCPUs (AMD EPYC), summing to 2.9 min."]}}